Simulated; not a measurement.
{"formula": "MnTe", "space_group": "Fm-3m", "property": "quasiparticle band gap", "method": {"name": "G₀W₀ from r²SCAN, without phonons or spin–orbit coupling, but for the values that name the coupling", "program": "VASP 6.6.1", "known_error": "In our tests on 16 magnetic insulators of 3d metals, G₀W₀ from r²SCAN missed the measured gap, mostly an optical one, by 0.35 eV on average and by 1.1 at worst, and was usually too narrow."}, "notes": ["Whether the gap is direct is judged in the zone of the magnetic cell, which is twice as large as the crystal's primitive cell and folds its bands.", "VASP gives the quasiparticle levels, in the ground state's magnetic order, and our own scripts extrapolate them in k-points and basis and interpolate them between k-points.", "The remaining notes are on the crystal's structure and ground state.", "A real form can lie above another if it is made at high pressure or temperature. DFT can also misrank two forms, as r²SCAN puts rutile above anatase, and hcp Co above bcc.", "r²SCAN+rVV10 can choose the wrong magnetic order, or give one to a crystal that really has none."], "values": {"band_gap_eV": 1.0, "gap_type": "indirect", "least_direct_gap_eV": 1.68, "numerical_error_eV": 0.08, "band_gap_with_spin_orbit_eV": 0.81, "band_gap_in_r²SCAN_eV": 0.58, "quasiparticle_weight_at_valence_top": 0.74, "quasiparticle_weight_at_conduction_bottom": 0.75}, "measured": ["Measured on MnTe (NiAs type, P63/mmc): band gap 1.3 eV.", "Measured on MnTe (P63/mmc): band gap 1.3 eV (approximate).", "Measured on MnTe (B8, P63/mmc): optical gap 1.3 eV.", "Measured on MnTe (NiAs type, P63/mmc): smallest direct gap 1.3 eV (approximate)."], "structure": {"cell": {"a": 5.793}, "sites": [["Mn", "4a", 0, 0, 0], ["Te", "4b", 0.5, 0.5, 0.5]], "relaxed_in": "r²SCAN+rVV10", "starting_structure": "a calculated one from the Materials Project"}, "ground_state": {"method": "r²SCAN+rVV10", "program": "our DFT code", "energy_above_hull_meV_per_atom": 57, "band_gap_eV": 0.56, "band_gap_with_spin_orbit_eV": 0.4, "magnetic_order": "antiferromagnetic"}, "notes_on_the_results": {"notes": ["By their charge within the atoms' spheres, the states at the top are 32% Te p and 18% Mn d, and those at the bottom 16% Mn s and 10% Mn d. At the bottom, most of the charge lies between the spheres. At the k-points that were calculated, the lowest empty level with 35% or more of its charge in d orbitals lies 0.61 eV above the bottom. It has 38% in them, with most on Mn. In r²SCAN that margin is 0.35 eV. The bands are mixed, so counting d levels from another share moves G₀W₀'s margin, to 0.80 eV from 50%. In these runs r²SCAN's own gap is 0.58 eV. The electrons' permittivity ε∞, in the RPA on r²SCAN's orbitals, is 12.2 on the finest mesh, and 11.0 on the one before. The quasiparticles' weights Z are 0.74 at the top and 0.75 at the bottom.", "Convergence: meshes of 8, 16 and 25 k-points, with the screening and the empty bands cut off at 100 eV, put the two edge states 0.86 eV apart. Extrapolating the mesh changes that by −0.01 eV, and extrapolating the basis by +0.16 eV. These steps are numerical, and only their sum is G₀W₀'s gap. The basis's effect was found on a coarse mesh, with cutoffs of up to 400 eV, and carried to these states by a fit on their orbitals. The gap's numerical error is about ±0.08 eV, mostly from the basis.", "With spin–orbit coupling and the spins along c, the gap is 0.81 eV and the lowest empty d level lies 0.61 eV above the bottom. The shifts are those of like states in self-consistent r²SCAN+U, at the edges' k-points and others near them in energy. That run has a U of 4 eV, starts from the collinear filling of the d orbitals, and tries no other.", "The remaining notes are on the crystal's structure and ground state.", "The crystal lies 57 meV per atom above another structure of this formula, one from our own calculations in space group P4/nmm.", "Another structure of this formula, a measured one (COD 1537607) in space group P6_3/mmc, lies 45 meV per atom below the crystal."]}, "run_times": {"this_property": ["Our DFT code, r²SCAN+rVV10 single point with band energies (4 atoms, 500 k-points, bands at 6 k-points, spin-polarised): 8 s on 4 vCPUs (AMD EPYC)."]}}